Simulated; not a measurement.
{"formula": "EuPdP", "space_group": "P6_3/mmc", "property": "vacancy", "of": {"defect": "P vacancy", "charge": 0}, "method": {"name": "r²SCAN supercell, relaxed in a fixed cell", "program": "dft", "known_error": "In 25 pure metals the vacancy's energy was 0.3 eV from the measured one on average and up to 1.1 eV off; no alloy or metallic compound was checked, and of magnetic compounds only two oxides, whose O vacancies were 0.3 and 0.9 eV too high."}, "notes": ["It is in a ferromagnetic supercell of 48 atoms that repeats every 11.0 Å.", "Without a U, a semilocal functional misjudges the 4f shell of Eu. So a vacancy that changes the number of 4f electrons may be 1 eV or more off, and in an oxide one that adds to them is probably too cheap.", "In the compound the chemical potential of P is at most its element's, and wherever it is lower, the vacancy costs less by as much.", "The remaining notes are on the crystal's structure and ground state.", "r²SCAN puts Eu's filled 4f levels too high, which narrows the gap of a compound of divalent Eu or closes it, and its volume can be 5% too small. It also binds trivalent Eu too weakly, by about 0.6 eV for each Eu atom beyond its usual error, in our test against measurement.", "r²SCAN can choose the wrong magnetic order in a metal."], "caution": "The crystal's structure or ground state is in some doubt; see the notes after the results.", "structure": {"cell": {"a": 4.145, "c": 8.327}, "sites": [["Eu", "2a", 0, 0, 0], ["Pd", "2c", "1/3", "2/3", 0.25], ["P", "2d", "1/3", "2/3", 0.75]], "relaxed_in": "r²SCAN", "starting_structure": "a calculated one from the Materials Project"}, "values": {"formation_energy_with_its_atom_put_in_its_element_eV": 3.1, "the_same_with_no_atom_moved_eV": 3.19, "element_as": "black P (space group Cmce; measured enthalpies usually start from red P or else from white P, which lies higher)", "change_of_net_moment_muB": 0.7}, "ground_state": {"method": "r²SCAN", "program": "dft", "energy_above_hull_meV_per_atom": 0, "magnetic_order": "ferromagnetic", "kind_of_order_is_decided_in_this_method": false}, "notes_on_the_results": {"notes": ["Relaxing moves the nearest atoms: 3 Pd by 0.01 Å outwards on average.", "A learned potential (PET-OMat) gave DFT its first guess, and found no other low minimum by pushing the atoms around this vacancy.", "The remaining notes are on the crystal's structure and ground state.", "Learned potentials relaxed some other structures of this formula and put them higher, and DFT didn't calculate them, so one may still be lower.", "The magnetic order is undecided, since the lowest states are too close to rank with confidence."]}, "run_times": {"this_property": ["The learned potential PET-OMat, relaxations of a supercell with a vacancy (47 atoms, 1 defect position): 34 s on 16 vCPUs (AMD EPYC).", "r²SCAN relaxation in a fixed cell, 2 runs (16 k-points, spin-polarised, 4 steps): 63 s (47 atoms) and 76 s (48 atoms) on 16 vCPUs (AMD EPYC).", "r²SCAN single point, 2 runs (6 atoms, spin-polarised): 11 s (128 k-points) and 42 s (1,152 k-points) on 4 vCPUs (AMD EPYC).", "r²SCAN single point, 2 runs (47 atoms, spin-polarised): 51 s (16 k-points) and 3.5 min (144 k-points) on 16 vCPUs (AMD EPYC).", "Together these used 2.0 vCPU-hours.", "Its runs, timed or not, include those on the perfect crystal, but not any shared ones behind its element's energy."]}}